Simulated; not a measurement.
{"formula": "PaSnSe3", "space_group": "P2_1/m", "property": "refractive index and optical absorption", "method": {"name": "r²SCAN+rVV10 by independent particles, moved to HSE06's gap, without excitons, local fields, phonons or spin–orbit coupling", "program": "dft", "known_error": "In our test on PbTe, whose gap spin–orbit coupling nearly closes, this method falsely made it a solar cell of 28% efficiency."}, "notes": ["Spin–orbit coupling, which is left out, splits a partly filled f shell, and may change the gap and this spectrum markedly.", "The onsets share the error of HSE06's gap. We have no test on such magnets, and in our tests on four magnetic dioxides of actinides HSE06 missed the measured gap by 0.3 eV on average.", "The remaining notes are on the crystal's structure and ground state.", "Few compounds of Pa have been made, so a missing competing phase is likelier than usual.", "A partly filled 5f shell has several states in r²SCAN, and a calculation can end in one that is up to 0.1 eV per atom above the lowest, with another gap and another ranking of the magnetic orders.", "r²SCAN puts the filled 5f levels of protactinium too high and the empty ones too low, so the real gap may be much wider than r²SCAN's.", "The ground state's band edges weren't searched for again with spin–orbit coupling, so its gap with that may be too wide. The ground state's two gaps alone don't show whether spin–orbit coupling has inverted the bands.", "With spin–orbit coupling a gap in r²SCAN+rVV10 is usually too narrow, unless the bands are inverted, so it needn't be nearer the real one than the gap without.", "r²SCAN+rVV10 can choose the wrong magnetic order, or give one to a crystal that really has none."], "caution": "Some of these results are doubtful; see the notes after them.", "values": {"refractive_index_at_long_wavelengths": 2.66, "electronic_permittivity": 7.06, "refractive_index_at_589_nm": 2.8, "refractive_index_at_589_nm_by_polarisation": {"at 40° from b": 2.69, "at 25° from c": 2.81, "at 54° from a": 2.92}, "birefringence_at_long_wavelengths": 0.182, "birefringence_at_589_nm": 0.225, "abbe_number": null, "onset_of_direct_absorption_at_1_per_μm_eV": 1.77, "onset_above_band_gap_eV": 0.27, "onset_of_direct_absorption_at_10_per_μm_eV": 3.21, "direct_absorption_at_589_nm_per_μm": 5.4, "efficiency_of_an_ideal_solar_cell_0.5_μm_thick_by_direct_absorption_percent": 23.0}, "structure": {"cell": {"a": 7.23, "b": 4.194, "c": 11.349, "beta": 108.04}, "sites": [["Pa", "2e", 0.2224, 0.25, 0.4176], ["Sn", "2e", 0.1831, 0.25, 0.8977], ["Se", "2e", 0.0717, 0.25, 0.6334], ["Se", "2e", 0.0734, 0.25, 0.1409], ["Se", "2e", 0.5538, 0.25, 0.6412]], "relaxed_in": "r²SCAN+rVV10", "starting_structure": "a calculated one from the Alexandria database"}, "ground_state": {"method": "r²SCAN+rVV10", "program": "dft", "energy_above_hull_meV_per_atom": 83, "magnetic_order": "antiferromagnetic"}, "notes_on_the_results": {"notes": ["Spin–orbit coupling takes much of r²SCAN+rVV10's gap, so this spectrum, which lacks it, may be far from the real one.", "Every transition is moved up by 1.19 eV, which makes the least direct gap 1.62 eV, as in HSE06. The band gap in HSE06 is 1.50 eV, and without phonons nothing is absorbed between the two.", "The transition across r²SCAN+rVV10's least direct gap is forbidden or nearly so: its Kane energy 2|p|²/m is under 0.01 eV. The first transition at that point whose mean Kane energy is 1 eV or more lies 2.34 eV higher.", "Some polarisation reaches 1 per μm at 1.73 eV, and at 1.89 eV all of them do, a spread of 0.16 eV. The first polarisation lies at 16° from c and the last at 34° from b, 74° apart.", "Up to 9 eV, the mean ε₂, smoothed by 0.1 eV, has peaks of 1.6 at 2.0 eV and 10 at 4.6 eV.", "Light of 589 nm lies above the direct gap, so the index there is the real part of a complex one, which we haven't tested and which can change fast with the wavelength. The mean index doesn't rise from 656 nm to 486, where it is 3.07 and 2.81, so it has no Abbe number.", "Sunlight (AM1.5G) offers 28.9 mA/cm² above the band gap of 1.50 eV, of which a film 500 nm thick on a mirror, with no reflection at its front, absorbs 20.9 by direct transitions. With only the radiative loss of a perfect absorber with that gap, a film's efficiency would be 23.0%. That is as uncertain as the absorption near the edge.", "The shift exceeds the gap that it corrects, so the strength of the absorption near the edge is uncertain. Where that absorption is strong, the index is uncertain too, even at long wavelengths. In a magnet one shift for all transitions is crude, and those within an ion's own shell, which colour many such crystals, are missing. Its magnetic order, with its orbitals, has less symmetry than the given structure, and so adds to any difference between polarisations. Domains, or warmth, would average that part out. With Pa, spin–orbit coupling could lower the edge by anything from almost nothing to about 1.2 eV, and no value from this spectrum is corrected for that. If p, d or f levels of Pa form a band edge, spin–orbit coupling mixes them, which can brighten a weak or forbidden transition, though not one that parity forbids, and can shrink the spread between polarisations. r²SCAN+rVV10 misplaces the f levels of Pa, so the transitions from or to them are unreliable.", "The remaining notes are on the crystal's structure and ground state.", "The ground state's moments on protactinium are the spins alone, without the orbital moments that spin–orbit coupling brings. The real moments on protactinium, and their order, may be quite different, or they may vanish."]}, "run_times": {"this_property": ["HSE06 single point with band energies, 2 runs (20 atoms, 12 k-points, bands at 8 k-points, spin-polarised): 19 to 46 min each on 32 vCPUs (Intel Xeon).", "PBEsol+U single point, 2 runs (20 atoms, 4 k-points, spin-polarised): 37 s to 8.7 min each on 4 vCPUs (Intel Xeon).", "PBEsol+U search for the lowest filling of the orbitals (20 atoms, 4 k-points, spin-polarised, light settings): 7.4 min on 4 vCPUs (Intel Xeon).", "r²SCAN+rVV10 single point with independent-particle optics, 2 runs (20 atoms, 75 k-points, spin-polarised): 2.1 min (1 k-point for the optics, 75 empty bands) and 92 min (161 empty bands, k·p interpolation between the k-points) on 16 vCPUs.", "Together these used 61 vCPU-hours."]}}